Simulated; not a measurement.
{"formula": "La3Mn2Sb3O14", "space_group": "R-3m", "property": "infrared spectrum", "method": {"name": "r²SCAN+U (U = 1.7 eV on Mn), from the harmonic vibrations at Γ and the Born charges, with those charges from Berry phases, and with the electronic permittivity in HSE06", "program": "dft", "known_error": "In our tests of r²SCAN on 200 measured infrared and Raman lines of 41 crystals, half of the frequencies were within 1.6% and nine in ten within 7%, soft ones worst, but no intensity was compared with a measurement; none of those tests was on a magnet."}, "notes": ["By symmetry, the optical modes are 5A1g + 7Eg, seen in Raman spectra alone; 10A2u + 14Eu, seen in infrared spectra alone; and 4A1u + 2A2g, seen in neither.", "Only a few kinds of bond are examined in naming a mode's motion, so it may also stretch others.", "The lines are at their harmonic, transverse frequencies, and a negative one is imaginary. Stability away from Γ wasn't calculated. Intensities are areas, averaged over directions and for a mole of the formula as it's written. A relative one has the largest as 100, and is null where symmetry forbids the line. Brackets give the direction of the field that is absorbed. Only the main shares of the kinetic energy are given.", "The values leave out spin–orbit coupling.", "The remaining notes are on the crystal's structure and ground state.", "In our tests on oxides of divalent Mn or Ni, the gap in r²SCAN with a U was mostly too narrow, by up to 1.8 eV.", "r²SCAN+U can choose the wrong magnetic order, or give one to a crystal that really has none."], "caution": "Some of these results are doubtful; see the notes after them.", "values": {"infrared_active_lines": 24, "strongest_line_cm-1": null, "as_calculated_for_the_unstable_structure": {"strongest_line_cm-1": 302, "its_intensity_km_per_mol": 7161, "total_intensity_km_per_mol": 17410, "highest_polar_longitudinal_frequency_cm-1": 723, "lines": [{"frequency_cm-1": -78, "symmetry": "Eu (⊥ c)", "relative_intensity": 6, "raman_active": false, "kinetic_energy": "Mn 78%"}, {"frequency_cm-1": 77, "symmetry": "A1u", "relative_intensity": null, "raman_active": false, "kinetic_energy": "La 86%"}, {"frequency_cm-1": 97, "symmetry": "Eu (⊥ c)", "relative_intensity": 0, "raman_active": false, "kinetic_energy": "La 69%, Sb 16%"}, {"frequency_cm-1": 112, "symmetry": "Eu (⊥ c)", "relative_intensity": 2, "raman_active": false, "kinetic_energy": "La 60%, Sb 33%"}, {"frequency_cm-1": 119, "symmetry": "A2u (∥ c)", "relative_intensity": 1, "raman_active": false, "kinetic_energy": "Mn 42%, La 31%, Sb 16%"}, {"frequency_cm-1": 134, "symmetry": "Eu (⊥ c)", "relative_intensity": 2, "raman_active": false, "kinetic_energy": "La 70%"}, {"frequency_cm-1": 157, "symmetry": "A1u", "relative_intensity": null, "raman_active": false, "kinetic_energy": "Sb 80%"}, {"frequency_cm-1": 163, "symmetry": "Eu (⊥ c)", "relative_intensity": 0, "raman_active": false, "kinetic_energy": "Sb 44%, Mn 35%"}, {"frequency_cm-1": 167, "symmetry": "A2u (∥ c)", "relative_intensity": 0, "raman_active": false, "kinetic_energy": "La 46%, Mn 38%"}, {"frequency_cm-1": 188, "symmetry": "A2u (∥ c)", "relative_intensity": 15, "raman_active": false, "kinetic_energy": "Mn 43%, O 29%, La 20%"}, {"frequency_cm-1": 195, "symmetry": "Eg", "relative_intensity": null, "raman_active": true, "kinetic_energy": "O 100%"}, {"frequency_cm-1": 195, "symmetry": "Eu (⊥ c)", "relative_intensity": 6, "raman_active": false, "kinetic_energy": "Sb 52%, O 28%"}, {"frequency_cm-1": 230, "symmetry": "Eu (⊥ c)", "relative_intensity": 1, "raman_active": false, "kinetic_energy": "O 37%, Mn 24%, La 20%"}, {"frequency_cm-1": 253, "symmetry": "A1g", "relative_intensity": null, "raman_active": true, "kinetic_energy": "O 100%"}, {"frequency_cm-1": 264, "symmetry": "A2u (∥ c)", "relative_intensity": 0, "raman_active": false, "kinetic_energy": "Sb 57%, O 28%"}, {"frequency_cm-1": 277, "symmetry": "A2u (∥ c)", "relative_intensity": 1, "raman_active": false, "kinetic_energy": "La 47%, O 27%, Mn 25%"}, {"frequency_cm-1": 285, "symmetry": "Eu (⊥ c)", "relative_intensity": 8, "raman_active": false, "kinetic_energy": "O 85%"}, {"frequency_cm-1": 293, "symmetry": "Eg", "relative_intensity": null, "raman_active": true, "kinetic_energy": "O 100%"}, {"frequency_cm-1": 298, "symmetry": "A2u (∥ c)", "relative_intensity": 0, "raman_active": false, "kinetic_energy": "O 62%, Sb 25%"}, {"frequency_cm-1": 300, "symmetry": "A1u", "relative_intensity": null, "raman_active": false, "kinetic_energy": "O 91%"}, {"frequency_cm-1": 302, "symmetry": "Eu (⊥ c)", "relative_intensity": 100, "raman_active": false, "kinetic_energy": "O 78%"}, {"frequency_cm-1": 311, "symmetry": "A2g", "relative_intensity": null, "raman_active": false, "kinetic_energy": "O 100%"}, {"frequency_cm-1": 334, "symmetry": "Eg", "relative_intensity": null, "raman_active": true, "kinetic_energy": "O 100%"}, {"frequency_cm-1": 335, "symmetry": "Eu (⊥ c)", "relative_intensity": 2, "raman_active": false, "kinetic_energy": "O 75%"}, {"frequency_cm-1": 358, "symmetry": "Eu (⊥ c)", "relative_intensity": 1, "raman_active": false, "kinetic_energy": "O 94%"}, {"frequency_cm-1": 374, "symmetry": "A1g", "relative_intensity": null, "raman_active": true, "kinetic_energy": "O 100%"}, {"frequency_cm-1": 377, "symmetry": "Eg", "relative_intensity": null, "raman_active": true, "kinetic_energy": "O 100%"}, {"frequency_cm-1": 391, "symmetry": "A2u (∥ c)", "relative_intensity": 22, "raman_active": false, "kinetic_energy": "O 58%, Sb 32%"}, {"frequency_cm-1": 413, "symmetry": "Eu (⊥ c)", "relative_intensity": 8, "raman_active": false, "kinetic_energy": "O 56%, Sb 40%"}, {"frequency_cm-1": 443, "symmetry": "A2u (∥ c)", "relative_intensity": 3, "raman_active": false, "kinetic_energy": "O 90%"}, {"frequency_cm-1": 462, "symmetry": "A2u (∥ c)", "relative_intensity": 5, "raman_active": false, "kinetic_energy": "O 77%, Mn 21%", "motion": "stretches Mn–O"}, {"frequency_cm-1": 483, "symmetry": "A1g", "relative_intensity": null, "raman_active": true, "kinetic_energy": "O 100%"}, {"frequency_cm-1": 483, "symmetry": "Eg", "relative_intensity": null, "raman_active": true, "kinetic_energy": "O 100%"}, {"frequency_cm-1": 504, "symmetry": "A1g", "relative_intensity": null, "raman_active": true, "kinetic_energy": "O 100%", "motion": "stretches Mn–O"}, {"frequency_cm-1": 559, "symmetry": "Eg", "relative_intensity": null, "raman_active": true, "kinetic_energy": "O 100%", "motion": "stretches Sb–O"}, {"frequency_cm-1": 562, "symmetry": "A2g", "relative_intensity": null, "raman_active": false, "kinetic_energy": "O 100%", "motion": "stretches Sb–O"}, {"frequency_cm-1": 622, "symmetry": "Eu (⊥ c)", "relative_intensity": 28, "raman_active": false, "kinetic_energy": "O 93%", "motion": "stretches Sb–O"}, {"frequency_cm-1": 625, "symmetry": "A2u (∥ c)", "relative_intensity": 27, "raman_active": false, "kinetic_energy": "O 88%", "motion": "stretches Sb–O"}, {"frequency_cm-1": 671, "symmetry": "Eu (⊥ c)", "relative_intensity": 5, "raman_active": false, "kinetic_energy": "O 91%", "motion": "stretches Sb–O"}, {"frequency_cm-1": 682, "symmetry": "A1u", "relative_intensity": null, "raman_active": false, "kinetic_energy": "O 97%", "motion": "stretches Sb–O"}, {"frequency_cm-1": 689, "symmetry": "A1g", "relative_intensity": null, "raman_active": true, "kinetic_energy": "O 100%", "motion": "stretches Sb–O"}, {"frequency_cm-1": 741, "symmetry": "Eg", "relative_intensity": null, "raman_active": true, "kinetic_energy": "O 100%", "motion": "stretches Sb–O"}]}}, "structure": {"cell": {"a": 7.566, "c": 17.813}, "sites": [["La", "9d", 0.5, 0, 0.5], ["Mn", "3a", 0, 0, 0], ["Mn", "3b", 0, 0, 0.5], ["Sb", "9e", 0.5, 0, 0], ["O", "6c", 0, 0, 0.1131], ["O", "18h", 0.1312, 0.8688, 0.6852], ["O", "18h", 0.1472, 0.8528, 0.4415]], "relaxed_in": "r²SCAN+U (U = 1.7 eV on Mn)", "starting_structure": "a calculated one from the Materials Project"}, "ground_state": {"method": "r²SCAN+U", "program": "dft", "energy_above_hull_meV_per_atom": 0, "magnetic_order": "ferrimagnetic", "kind_of_order_is_decided_in_this_method": false}, "notes_on_the_results": {"notes": ["Those differ slightly, which adds to the error of any difference between the runs, and can by itself fail a check.", "The field's k-mesh was a little too coarse. So HSE06's response is corrected by half of the change that PBEsol+U shows from that mesh to a converged one, since HSE06's electronic permittivity changed by about that share in our tests. Uncorrected, the mean electronic permittivity is 3.93. In our tests HSE06's electronic permittivity was 5% below the measured one in MnO, and 7 to 25% below PBEsol+U's in four oxides.", "No line or strength counts as a value, since the structure is unstable.", "The Born charges, as means over directions and each element's atoms, are 4.09 for La, 2.51 for Mn, 4.90 for Sb and −2.28 for O. A line's dipole needn't follow from the mean Born charges, since their principal values run from −3.18 to −1.66 for O.", "An imaginary frequency means that in r²SCAN+U the crystal would distort along that vibration. Moving the atoms along the vibration at 78i cm⁻¹ would lower the space group to Cm or C2, or further, depending on how its components are combined.", "The remaining notes are on the crystal's structure and ground state.", "The magnetic order is undecided, since the lowest states are too close to rank with confidence."]}, "run_times": {"this_property": ["r²SCAN+U finite-difference Γ-point phonons with their ground state (22 atoms, 4×4×4 k-mesh, spin-polarised): 4.4 min on 16 vCPUs (AMD EPYC).", "r²SCAN+U single point with Berry-phase polarisation (22 atoms, 4×4×4 k-mesh, spin-polarised): 27 s on 4 vCPUs (AMD EPYC).", "r²SCAN+U single point with Berry-phase polarisation, 16 runs (22 atoms, 4×4×4 k-mesh, spin-polarised): 17 to 30 s each on 16 vCPUs (AMD EPYC), summing to 5.8 min.", "HSE06 single point (22 atoms, 16 k-points, spin-polarised): 29 s on 16 vCPUs (AMD EPYC).", "HSE06 DFPT permittivity and Born charges with their ground state (22 atoms, 16 k-points, spin-polarised): 9.1 min on 32 vCPUs (AMD EPYC).", "PBEsol+U single point (22 atoms, 3×3×3 k-mesh, spin-polarised): 12 s on 4 vCPUs (AMD EPYC).", "PBEsol+U single point (22 atoms, 5×5×5 k-mesh, spin-polarised): 25 s on 4 vCPUs (AMD EPYC).", "PBEsol+U single point with band energies (22 atoms, 5×5×5 k-mesh, bands at 33 k-points, spin-polarised): 18 s on 16 vCPUs (AMD EPYC).", "PBEsol+U single point with band energies (22 atoms, 5×5×5 k-mesh, bands at 4 k-points, spin-polarised): 23 s on 4 vCPUs (AMD EPYC).", "PBEsol+U DFPT permittivity and Born charges with their ground state (22 atoms, 16 k-points, spin-polarised): 59 s on 16 vCPUs (AMD EPYC).", "PBEsol+U DFPT permittivity and Born charges with their ground state (22 atoms, 80 k-points, further k-points of its own for the field's response, spin-polarised): 85 s on 16 vCPUs (AMD EPYC).", "Together these used 8.5 vCPU-hours."]}}